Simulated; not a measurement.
{"step": "Ru(EtCp)(dmpd)* + O* → Ru(dmpd)* + cyclo[C(CH2CH3)(O)CHCHCHCH]*", "abbreviations": {"dmpd": "2,4-dimethylpentadienyl, C7H11", "EtCp": "ethylcyclopentadienyl, C7H9"}, "face": "Ru(10-15)", "about": "Part of a network of reactions for the thermal atomic layer deposition of Ru on itself. The slab was cut from the crystal at rev-vdW-DF2's lattice (a = 2.711, c = 4.276 Å), and is 7.2 Å thick, with its lowest 50% of atoms held. It has narrow (0001) terraces, between steps of both close-packed sorts. In rev-vdW-DF2's tests of this slab with Cl, CO and an adatom, a finer k-mesh than the energies' moved an energy of adsorption by up to 0.01 eV (0.6%), a wider cell (where the site was the same) by 0.01 eV (0.6%), and more held layers by 0.13 eV (7.0%), where the percentages are of those energies' mean size.", "method": "Plane-wave PAW DFT in our DFT code. rev-vdW-DF2 made the structures and vibrations, from starts that learned potentials proposed, and r²SCAN+rVV10, optB88-vdW and RPBE are single points on those structures. optB88-vdW is close kin to rev-vdW-DF2, so their agreement shows little, and RPBE has no dispersion, so it binds large fragments too weakly. A star marks what is adsorbed. Each fragment is alone in its cell on a clean face, where a film that grows is crowded and rough. Energies are electronic, with no zero-point energy unless they say so. The slab is Ru100, with its lowest 50 atoms held, in a cell of 1.69 nm² by 25 Å, with a dipole correction. Its k-mesh is 2×2 shifted for structures and 2×2 shifted for energies, which are extrapolated from a Gaussian smearing of 0.2 eV. Each energy had a search for lower electronic states. rev-vdW-DF2's also tested for a magnet, and the other methods have spin only where it found one. Wavenumbers are with the slab held still, so by the reduced mass the stretch of a bond to one of its atoms is too low, by up to about half where that atom is much the lighter. Reactants and products are each at their lowest found, and apart, from runs that aren't among those timed here. For a metal complex that any cycle doses, a whole silane, H2, O2, O3 and N2O, that is only among the forms in which it lands from the gas. Atoms count as bonded within 1.22 times the sum of their covalent radii plus 0.1 Å, and hollows of different stacking aren't told apart.", "search": "The learned potential PET-MAD began 64 scans, and refined the lowest. Another learned potential climbed from 32 copies of the lowest tops. A second search began from a low pose of Ru(EtCp)(dmpd)* that DFT had relaxed. DFT tried 2 of the lowest paths, and a lower one may exist. Moves between sites and conformers are taken to be faster than the step. One calculator jumped between all these structures, which is the likely cause of any warning on its trajectory's energy.", "known_errors": ["Against 15 barriers of small molecules on Ru, Rh, Ir and NiAl, derived from measurements (three are those of functionals that match molecular beams, one of them RPBE), the mean absolute error was 0.41 eV (46% of the mean size) in rev-vdW-DF2, 0.50 (55%) in r²SCAN+rVV10, 0.35 (39%) in optB88-vdW and 0.16 (18%) in RPBE. On average rev-vdW-DF2 put the 7 from the gas 0.56 eV (77%) too low, the 5 splittings on the surface 0.29 eV (31%) too low and the 3 recombinations 0.28 eV (22%) too high. In rev-vdW-DF2, 29 differences between them of over 0.2 eV (0.87 on average) were 58% off, and 86% had the right sign. So rev-vdW-DF2 missed our pass mark (0.2 eV and 25%, with differences under 50% off and 85% right in sign). RPBE met it. Trends between faces are barely tested. No measured case had a halogen, a precursor or a large ligand, or was on Mo or a silicide.", "In all 26 whole reactions that were checked against tabulated enthalpies (of metal halides, carbonyls and RuO₄), all four methods put the way from the gaseous precursor to the film too far uphill, by a mean 1.6 to 1.9 eV a molecule (47% to 57% of the mean size). Their spread doesn't show this error, and how it's shared among the steps is unknown.", "A random 162 steps were searched again on PET-MAD alone, about three times as hard and from another seed. In rev-vdW-DF2 its top was over 0.1 eV lower (about 14% of a typical barrier) in 24, and that much higher in 11. Only 10 of the lower ones were converged saddles that lead to the products, and those were at most 0.5 eV lower.", "As a test of the program alone, VASP made r²SCAN+rVV10 single points on the same structures for 1099 steps of smaller fragments without spin. Its barriers differed from our DFT code's by a mean 0.004 eV (0.6% of their mean size), and by at most 0.03."], "outcome": "The top is a saddle that was converged on DFT's forces, with a negative curvature along its mode. DFT relaxations from its two sides gave the structures before and after it. Those could stop at 0.05 eV/Å, so either may be a shelf and no true minimum. It's the highest point of a path of several stages, not all of which DFT followed.", "reaction_energy_eV": {"r²SCAN+rVV10": -0.49, "optB88-vdW": -0.31, "RPBE": 0.17, "signs": "differ, but only by RPBE's"}, "in_rev-vdW-DF2": {"apart": {"Ru(EtCp)(dmpd)*": "Ru to 3 Ru; C to 1 Ru (×4)", "O*": "O to 2 Ru", "Ru(dmpd)*": "Ru to 5 Ru; C to 1 Ru (×3); C to 2 Ru", "cyclo[C(CH2CH3)(O)CHCHCHCH]*": "O to 3 Ru; C to 1 Ru (×4)"}, "along_the_path": {"before": {"eV_against_the_top_on_the_structures_mesh": -1.06, "parting_Ru1–C34_Å": 2.16, "forming_C27–O36_Å": 1.47, "bonded": "Ru to 5 Ru; C to 1 Ru (×4); C to 2 Ru; H to 1 Ru; O to 2 Ru"}, "top": {"eV_against_the_top_on_the_structures_mesh": 0.0, "parting_Ru1–C34_Å": 2.83, "forming_C27–O36_Å": 1.44, "bonded": "Ru to 5 Ru; C to 2 Ru; C to 1 Ru; O to 2 Ru"}, "after": {"eV_against_the_top_on_the_structures_mesh": -0.26, "parting_Ru1–C34_Å": 4.38, "forming_C27–O36_Å": 1.45, "bonded": "Ru to 5 Ru; C to 2 Ru; C to 1 Ru; O to 2 Ru"}}, "at_the_top": {"bonds_to_the_slab_Å": {"Ru1–Ru(s)": [2.58, 2.67, 2.71, 2.79, 2.88], "C2–Ru(s)": [2.3, 2.31], "C5–Ru(s)": [2.19], "O36–Ru(s)": [2.08, 2.12]}, "own_bonds_Å": {"C2–C5": 1.46, "C5–C6": 1.51, "Ru1–C10": 2.3, "C5–C10": 1.46, "Ru1–C12": 2.25, "C10–C12": 1.44, "Ru1–C13": 2.27, "C12–C13": 1.42, "C12–C16": 1.5, "C20–C24": 1.52, "C24–C27": 1.56, "C27–C28": 1.51, "C28–C30": 1.35, "C30–C32": 1.47, "C27–C34": 1.51, "C32–C34": 1.36, "C27–O36": 1.44}, "bader_charge_e": -0.75, "bader_charges_e": {"Ru1": 0.22, "C2": -0.26, "C5": -0.09, "C6": 0.03, "C10": -0.13, "C12": -0.05, "C13": -0.14, "C16": 0.01, "C20": 0.03, "C24": 0.02, "C27": 0.47, "C28": -0.04, "C30": -0.04, "C32": -0.05, "C34": -0.1, "O36": -0.99}, "work_function_eV": {"clean": 4.87, "with_it": 3.93}, "d_band_centre_of_the_bonded_atoms_when_clean_eV": -1.45, "largest_move_of_a_slab_atom_Å": 0.12}}, "notes": ["Whatever has over nine atoms other than H is in a wider cell than the rest. Each energy is taken against its own cell's clean slab."], "run_times": ["a search for a fragment's poses with the learned potential PET-MAD (135 atoms): 2,777 s on 16 vCPUs (AMD EPYC).", "a search for a step's saddles with the learned potential PET-MAD, 2 runs (136 atoms): 7,359 to 8,016 s each on 16 vCPUs (Intel Xeon).", "rev-vdW-DF2 search for a saddle and its ends in our DFT code, with the learned potential PET-MAD choosing the steps, 2 runs (136 atoms): 3,456 to 19,717 s each on 16 vCPUs (AMD EPYC, Intel Xeon).", "rev-vdW-DF2 relaxation of a slab in our DFT code (100 atoms): 60 s on 16 vCPUs (AMD EPYC).", "rev-vdW-DF2 single point on a slab in our DFT code, with a search for lower electronic states, 3 runs (100 to 136 atoms): 44 to 1,257 s each on 16 vCPUs (AMD EPYC, Intel Xeon).", "r²SCAN+rVV10 single point on a slab in our DFT code, with a search for lower electronic states, 2 runs (100 to 136 atoms): 226 to 603 s each on 16 vCPUs (AMD EPYC, Intel Xeon).", "optB88-vdW single point on a slab in our DFT code, with a search for lower electronic states, 2 runs (100 to 136 atoms): 54 to 69 s each on 16 vCPUs (AMD EPYC).", "RPBE single point on a slab in our DFT code, with a search for lower electronic states, 2 runs (100 to 136 atoms): 59 to 168 s each on 16 vCPUs (Intel Xeon).", "searches for saddles and their ends with a learned potential, and not DFT (136 atoms): 42 s on one shared H100.", "rev-vdW-DF2 force constants of an adsorbate by finite differences in our DFT code, 6 runs (136 atoms): 1,499 to 4,243 s each on 16 vCPUs (AMD EPYC, Intel Xeon)."]}